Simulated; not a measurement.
{"formula": "La4Ir2Ag5", "space_group": "P2/m", "property": "orbital make-up of the electronic states", "method": {"name": "r²SCAN, with Löwdin's projections of the states", "program": "our DFT code", "known_error": "In our tests on 61 crystals, our DFT code and VASP agreed within 0.05 eV on a centre and 1 point on a share nine times in ten, but another choice of orbitals often changes a share by 10 to 60% of itself, and typically moves a centre by 0.1 eV, or by 0.3 for an early metal's d and 0.7 for a metal's p."}, "notes": ["Our DFT code projects the states on free atoms' orbitals, made orthogonal by Löwdin's method, and our own script averages over energy, so counts and shares are approximate.", "A shell's centre is the mean energy of the middle 80% of its filled states, over all its element's atoms, and its marks are the means around their 10% and 90% points. Its count includes its share of the bonds, so a formally empty shell has one too.", "Energies are from the Fermi level, and states are counted down to −12 eV, or −17 for La 5d. A shell may have gaps between its marks, so its centre is a mean and needn't be a level. Weight in a distant band can pull a mark far out, and the centre too.", "Densities of states are of both spins, and are converged to about 5%, except beside narrow peaks and in dips. Those at the Fermi level are averaged over about 0.1 eV, so beside a steep edge they take in its tail.", "The rest of the states lies in shells that aren't named, such as most elements' outer s, or in no orbital, as between the atoms. Most metals' empty p shells aren't projected on, so their neighbours' counts and shares take in part of that weight.", "The d shell of La is wide enough to take in part of the neighbours' states, so its weight in the filled states and at the Fermi level can be too high.", "The f shell of La is empty in the free atom, so its count is mixed in from other states, and its weight in the filled states and at the Fermi level depends much on the projection.", "These states are calculated without spin–orbit coupling, which would split Ir 5d."], "structure": {"cell": {"a": 7.531, "b": 3.938, "c": 9.213, "beta": 94.34}, "sites": [["La", "2m", 0.2744, 0, 0.5659], ["La", "2m", 0.3092, 0, 0.1453], ["Ir", "2n", 0.4305, 0.5, 0.3484], ["Ag", "1b", 0, 0.5, 0], ["Ag", "2n", 0.0428, 0.5, 0.322], ["Ag", "2n", 0.3083, 0.5, 0.854]], "relaxed_in": "r²SCAN", "starting_structure": "a calculated one from the Alexandria database"}, "values": {"filled_shells": {"La 5d": {"electrons_per_atom": 2.2, "centre_eV": -2.43, "lower_mark_eV": -5.0, "upper_mark_eV": -0.3}, "La 4f": {"electrons_per_atom": 0.2, "centre_eV": -2.2, "lower_mark_eV": -4.6, "upper_mark_eV": -0.4}, "Ir 5d": {"electrons_per_atom": 8.0, "centre_eV": -2.51, "lower_mark_eV": -4.0, "upper_mark_eV": -1.3}, "Ag 4d": {"electrons_per_atom": 9.8, "centre_eV": -4.98, "lower_mark_eV": -5.7, "upper_mark_eV": -4.2}}, "states_at_the_fermi_level_per_eV_per_atom": 0.44, "mean_states_per_eV_per_atom_in_ranges_from_the_fermi_level": {"−1.5 to 0 eV": 0.49, "−0.3 to 0 eV": 0.45, "0 to 0.3 eV": 0.53, "0 to 1.5 eV": 0.77}, "shares_at_the_fermi_level_percent": {"La 5d": 55, "Ir 5d": 9, "La 4f": 5, "Ag 4d": 3, "the rest": 28}, "states_at_the_fermi_level_per_eV_per_atom_of_its_element": {"La 5d": 0.66, "La 4f": 0.056, "Ir 5d": 0.21, "Ag 4d": 0.03}}, "ground_state": {"method": "r²SCAN", "program": "our DFT code", "energy_above_hull_meV_per_atom": 55, "magnetic_order": "none"}, "notes_on_the_results": {"notes": ["Within 1.5 eV of the Fermi level the density of states, per eV and atom and averaged over about 0.1 eV, is highest (1.01) at the upper end of that range. Within 1.5 eV of the Fermi level it is lowest (0.32) at −0.65 eV."]}, "run_times": {"this_property": ["Our DFT code, r²SCAN single point with density of states (11 atoms, 180 k-points, 1,071-point k-mesh for the density of states): 55 s on 16 vCPUs (AMD EPYC)."]}}